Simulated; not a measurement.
{"formula": "Y2NI3", "space_group": "C2/m", "property": "electric field gradients and quadrupole couplings", "method": {"name": "r²SCAN+rVV10", "program": "dft", "known_error": "In our tests on 74 crystals, 83 quadrupole couplings of various elements lay typically 10% from the measured ones, and within 25% four times in five, though small ones can be far off."}, "notes": ["The gradients are for atoms at rest. Vzz is the tensor's principal value of largest size. A coupling is the size of eQVzz/h, for the isotope's tabulated quadrupole moment Q (Stone, IAEA, INDC(NDS)-0833, 2021). A site's number counts its element's sites in the structure's order.", "Spin–orbit coupling is left out, which can move the gradients at and beside I. In our tests it moved some heavy elements' by next to nothing, and Bi's in Bi₂Se₃ by over half.", "The remaining notes are on the crystal's structure and ground state.", "The gap of a halide in r²SCAN+rVV10 is typically 25 to 35% too narrow, by our tests.", "With spin–orbit coupling a gap in r²SCAN+rVV10 is usually too narrow, so it needn't be nearer the real one than the gap without."], "values": {"sites": {"Y1": {"Vzz_1e21_V_per_m2": 12.5, "asymmetry": 0.34}, "Y2": {"Vzz_1e21_V_per_m2": -9.21, "asymmetry": 0.78}, "N": {"Vzz_1e21_V_per_m2": 2.17, "asymmetry": 0.18, "isotope": "14N", "quadrupole_coupling_size_MHz": 1.07, "highest_NQR_line_MHz": 0.851}, "I1": {"Vzz_1e21_V_per_m2": 12.9, "asymmetry": 0.23, "Vzz_axis": "at 48° to its shortest bond (to Y)", "isotope": "127I", "quadrupole_coupling_size_MHz": 215, "highest_NQR_line_MHz": 63.7}, "I2": {"Vzz_1e21_V_per_m2": 17.3, "asymmetry": 0.02, "Vzz_axis": "at 47° to its shortest bond (to Y)", "isotope": "127I", "quadrupole_coupling_size_MHz": 289, "highest_NQR_line_MHz": 86.6}, "I3": {"Vzz_1e21_V_per_m2": 19.1, "asymmetry": 0.07, "Vzz_axis": "at 47° to its shortest bond (to Y)", "isotope": "127I", "quadrupole_coupling_size_MHz": 318, "highest_NQR_line_MHz": 95.3}}}, "structure": {"cell": {"a": 18.703, "b": 3.962, "c": 11.839, "beta": 122.81}, "sites": [["Y", "4i", 0.0715, 0, 0.4585], ["Y", "4i", 0.3722, 0, 0.2269], ["N", "4i", 0.0703, 0, 0.6483], ["I", "4i", 0.1647, 0, 0.0123], ["I", "4i", 0.2793, 0, 0.3826], ["I", "4i", 0.4546, 0, 0.7633]], "relaxed_in": "r²SCAN+rVV10", "starting_structure": "a calculated one from the Alexandria database"}, "ground_state": {"method": "r²SCAN+rVV10", "program": "dft", "energy_above_hull_meV_per_atom": 45, "magnetic_order": "none"}, "notes_on_the_results": {"notes": ["By Löwdin's projections, I1's p orbital along the axis of Vzz holds 1.73 electrons, and the two across it 1.82 each on average; I2's p orbital along the axis of Vzz holds 1.70 electrons, and the two across it 1.79 each on average; I3's p orbital along the axis of Vzz holds 1.70 electrons, and the two across it 1.79 each on average. These counts move charge from anions to cations, so they compare only between sites with like neighbours, and to about 0.03 electron. In our tests an imbalance of under 0.2 electron followed the gradient poorly."]}, "run_times": {"this_property": ["r²SCAN+rVV10 single point with electric field gradients (12 atoms, 120 k-points): 12 s on 16 vCPUs (Intel Xeon).", "r²SCAN+rVV10 single point (12 atoms, 120 k-points): 25 s on 16 vCPUs (Intel Xeon).", "Together these used 9.9 vCPU-minutes."]}}